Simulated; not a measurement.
{"formula": "BaSrMgWO6", "space_group": "F-43m", "property": "Seebeck coefficient against doping and temperature", "of": {"carriers": "electrons"}, "method": {"name": "Boltzmann equation at a constant relaxation time, on HSE06's bands with spin–orbit coupling, as our own script fitted them to its levels and r²SCAN's", "program": "The DFT code and BoltzTraP2 26.3.1", "known_error": "In our only tests with gaps over 1 eV in r²SCAN, on three oxides and TiCoSb, whose gaps reach 2.2 eV, it fell short of all 14 measured coefficients, typically by a third."}, "notes": ["BoltzTraP2 interpolated the bands from 59 k-points that symmetry leaves distinct, and misses further points near the edges by about 1 meV.", "Each mass is that of one parabolic band with as many electrons and the same conductivity or Seebeck coefficient.", "While one sign of carrier conducts, the coefficient depends on how the relaxation time changes with energy, and not on its length. The second set of values has scattering in proportion to the density of states, which in doped crystals missed measurements by more, nearly always falling short, and sometimes had the wrong sign.", "Doping only moves the Fermi level in the static crystal's bands, which is crude at 10²¹ per cm³. Phonon drag and polarons are left out, and whether the crystal can be so doped or so heated isn't calculated.", "The remaining notes are on the crystal's structure and ground state.", "In a wide-gap oxide of Ti, V, Nb, Ta, Mo or W, the gap in r²SCAN is typically 0 to 15% below the measured edge of absorption, by our tests."], "caution": "Some of these results are doubtful; see the notes after them.", "values": {"net_doping_per_cm3": [1e+18, 1e+19, 1e+20, 1e+21], "seebeck_coefficient_microvolt_per_K": {"300 K": [-659, -461, -268, -108], "600 K": [-752, -554, -357, -170], "900 K": [-793, -594, -396, -201]}, "seebeck_coefficient_with_scattering_by_density_of_states_microvolt_per_K": {"300 K": [-597, -400, -208, -57], "600 K": [-692, -494, -298, -122], "900 K": [-745, -547, -349, -161]}, "conductivity_over_relaxation_time_1e18_per_ohm_m_s": {"300 K": [0.023, 0.23, 2.3, 21], "600 K": [0.02, 0.2, 2.0, 18], "900 K": [0.017, 0.17, 1.7, 16]}, "fermi_level_above_the_conduction_band_bottom_eV": {"300 K": [-0.13, -0.07, -0.01, 0.09], "600 K": [-0.33, -0.21, -0.08, 0.06], "900 K": [-0.54, -0.36, -0.18, 0.01]}, "conductivity_mass_in_electron_masses": {"300 K": [1.2, 1.2, 1.3, 1.4], "600 K": [1.4, 1.4, 1.4, 1.6], "900 K": [1.7, 1.7, 1.7, 1.8]}, "seebeck_mass_in_electron_masses": {"300 K": [3.6, 3.6, 3.6, 4.0], "600 K": [3.7, 3.7, 3.7, 3.7], "900 K": [3.4, 3.4, 3.4, 3.2]}, "highest_power_factor_over_relaxation_time_1e10_W_per_m_K2_s": {"300 K": 24, "600 K": 52, "900 K": 63}, "doping_at_that_power_factor_per_cm3": {"300 K": 8e+20, "600 K": 1e+21, "900 K": 1e+21}, "seebeck_coefficient_at_that_power_factor_microvolt_per_K": {"300 K": -121, "600 K": -170, "900 K": -201}, "gap_of_these_bands_eV": 4.32}, "structure": {"cell": {"a": 8.017}, "sites": [["Ba", "4a", 0, 0, 0], ["Sr", "4b", 0.5, 0.5, 0.5], ["Mg", "4c", 0.25, 0.25, 0.25], ["W", "4d", 0.75, 0.75, 0.75], ["O", "24g", 0.5101, 0.25, 0.25]], "relaxed_in": "r²SCAN", "starting_structure": "a calculated one from the Materials Project"}, "ground_state": {"method": "r²SCAN", "program": "dft", "energy_above_hull_meV_per_atom": 11, "magnetic_order": "none"}, "notes_on_the_results": {"notes": ["The bands are r²SCAN's, corrected by a fit to HSE06's own levels at 52 k-points. Near the edges the fit misses a point that is left out of it by about 2 meV, on average.", "The bands have a gap of 4.32 eV, against a gap of 3.29 eV in r²SCAN with spin–orbit coupling.", "Within 0.3 eV of their bottom, the conduction bands have minima at X (3 valleys) and at Γ (one valley, 0.11 eV higher). Valleys with a barrier of under 15 meV between them count as one.", "The highest power factor is sought among the dopings of 10¹⁷ to 10²¹ per cm³ that give the coefficient the carriers' own sign, and leave the Fermi level within 0.5 eV of the gap. At 600 and 900 K it is still rising at one of those limits."]}, "run_times": {"this_property": ["r²SCAN+SOC single point with band energies, 2 runs (10 atoms, 4×4×4 k-mesh): 18 s (bands at 4 k-points) and 28 s (bands at 20 k-points) on 4 vCPUs (Intel Xeon).", "r²SCAN+SOC single point with band energies (10 atoms, 4×4×4 k-mesh, bands at 63 k-points): 27 s on 16 vCPUs (Intel Xeon).", "Gaussian-process model of a hybrid's correction to the bands, 3 runs: 2 to 3 s each on 4 vCPUs (AMD EPYC), summing to 7 s.", "HSE06+SOC single point with band energies, 2 runs (10 atoms, 3×3×3 k-mesh, light settings): 65 s (bands at 28 k-points) and 85 s (bands at 20 k-points) on 16 vCPUs.", "BoltzTraP2, band interpolation and Boltzmann transport (10 atoms, 20 bands, 59 irreducible k-points): 12 s on 4 vCPUs (AMD EPYC).", "BoltzTraP2, band interpolation and search for valleys (10 atoms, 20 bands, 59 irreducible k-points): 4 s on 4 vCPUs (AMD EPYC).", "Together these used 52 vCPU-minutes."]}}